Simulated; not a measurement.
{"formula": "RuCuZn6", "space_group": "Cmmm", "property": "Bader charges", "method": {"name": "r²SCAN, with Bader's analysis of the density", "program": "our DFT code", "known_error": "In our tests on over 100 crystals, our DFT code's and VASP's mean charges of an element differed by 0.01 e in the median, and by about 0.3 e at most, in perchlorates, where our DFT code's match a calculation with all the electrons."}, "notes": ["Sites are numbered by element in the order of the structure's list, and are given only where an element's atoms differ by 0.05 e or more.", "A Bader charge is not an oxidation state: in a salt it's usually smaller, and in an alloy it also counts how the atoms share the space.", "Our own script averages the atoms' charges, and gives any maximum of the density on a bond between two like atoms of a non-metal or metalloid to those atoms.", "Electrons between the atoms, as in an electride, count as an atom's unless the density has a maximum there."], "values": {"mean_charges_e": {"Ru": -0.6, "Cu": -0.13, "Zn": 0.12}, "charges_of_unlike_sites_e": {"Zn1": 0.15, "Zn2": 0.11, "Zn3": 0.1}, "mean_basin_volumes_Å3": {"Ru": 17.5, "Cu": 13.1, "Zn": 12.8}}, "structure": {"cell": {"a": 6.493, "b": 8.201, "c": 4.028}, "sites": [["Ru", "2a", 0, 0, 0], ["Cu", "2b", 0.5, 0, 0], ["Zn", "4e", 0.25, 0.25, 0], ["Zn", "4h", 0.2793, 0, 0.5], ["Zn", "4j", 0, 0.2194, 0.5]], "relaxed_in": "r²SCAN", "starting_structure": "a calculated one from the Alexandria database"}, "ground_state": {"method": "r²SCAN", "program": "our DFT code", "energy_above_hull_meV_per_atom": 67, "magnetic_order": "none"}, "run_times": {"this_property": ["Our DFT code, r²SCAN single point with Bader charges (8 atoms, 768 k-points): 38 s on 4 vCPUs (AMD EPYC)."]}}